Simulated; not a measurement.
{"formula": "Zn2SeS", "space_group": "R3m", "property": "point defect", "of": {"defect": "F on S's site"}, "method": {"name": "HSE06 supercell at one k-point, with the atoms held where r²SCAN left them after a search in PBEsol, and corrected for its size", "program": "VASP 6.6.1, with our DFT code for the band gap and the permittivities, and pydefect 0.10.1 for the correction", "known_error": "Twenty donors' levels were 0.13 eV from measured ones on average, but the eight deeper than 0.1 eV were 0.3 off and the worst 1.2."}, "notes": ["Charges from +1 to −1 were calculated, in a supercell of 48 atoms whose images lie 10.3 Å apart. There, at one mean-value k-point, away from Γ, VASP relaxed ten defect structures with PBEsol, and then, with r²SCAN, the best at each charge that the defect held. A relaxation stops, often at its first step in the second functional, once it is predicted to gain under 4 meV more in the first or 8 meV in the second, and that gain is counted. One that runs out of steps may have up to 50 meV left. The size correction (after Kumagai and Oba) uses a static permittivity of 9.0 to 9.1 by axis.", "Only the nearest neighbours are listed, so longer bonds may be left out.", "The remaining notes are on the crystal's structure and ground state.", "The gap in r²SCAN is typically 20 to 30% too narrow, by our tests."], "caution": "Some of these results are doubtful; see the notes after them.", "structure": {"cell": {"a": 3.908, "c": 19.163}, "sites": [["Zn", "3a", 0, 0, 0], ["Zn", "3a", 0, 0, 0.4926], ["Se", "3a", 0, 0, 0.6207], ["S", "3a", 0, 0, 0.1216]], "relaxed_in": "r²SCAN", "starting_structure": "a calculated one from the Materials Project"}, "values": {"host_band_gap_eV": 2.61, "stable_charges": [1, -1], "transition_levels": [{"charges": "+1/-1", "above_valence_band_eV": 2.11, "below_conduction_band_eV": 0.51}]}, "ground_state": {"method": "r²SCAN", "program": "our DFT code", "energy_above_hull_meV_per_atom": 13, "magnetic_order": "none"}, "notes_on_the_results": {"notes": ["VASP then ran HSE06 on four of the defect's structures and on the perfect cell, with the atoms held. Those are the states that were stable in r²SCAN or might become so, and the hybrid hasn't tested any other charge. The valence-band top is the perfect cell's highest level, moved by r²SCAN's step from its k-point to the true top, and the gap of 2.6 eV is HSE06's by our DFT code.", "As the Fermi level rises through the gap, the defect's charge goes from +1 to −1. (+1/−1) lies 2.11 eV above the valence-band top and 0.51 eV below the conduction-band bottom. It takes more than one electron at once (negative U), and there the charge 0 lies 0.41 eV higher.", "Counting from the valence-band top, the study from r²SCAN's energies, in the same gap, has (+1/−1) at 1.98 eV.", "At a charge of +1, it has 2 Zn at 2.04 Å, where S had 4 Zn at 2.33 to 2.37 Å (of which 2 Zn are now 3.00 to 3.47 Å away), and lies 0.6 Å off the site. At a charge of −1, it has 2 Zn at 2.01 Å, where S had 4 Zn at 2.33 to 2.37 Å (of which 2 Zn are now 2.68 to 3.05 Å away), and lies 1.1 Å off the site, and 2 Zn atoms have moved 0.6 to 0.7 Å towards the defect's site.", "HSE06 often makes so wide a gap too narrow, by a few tenths of an eV or, in the widest, by over 2 eV, so levels may lie further from one edge or both than is given, and one just inside the true gap may be missed.", "Another form of this crystal is 3 meV per atom lower, so this one may be unstable to a distortion that this supercell can't hold."]}, "run_times": {"this_property": ["Our DFT code, r²SCAN single point (4 atoms, 108 k-points): 5 s on 4 vCPUs (AMD EPYC).", "Our DFT code, HSE06 single point (4 atoms, 108 k-points): 12 s on 16 vCPUs (AMD EPYC).", "Our DFT code, r²SCAN single point with band energies (4 atoms, 256 k-points, bands at 4 k-points): 6 s on 4 vCPUs (AMD EPYC).", "Our DFT code, r²SCAN DFPT Γ-point phonons, permittivity and Born charges with their ground state (4 atoms, 196 k-points, further k-points of its own for the field's response): 41 s on 4 vCPUs (AMD EPYC).", "pydefect, finite-size charge corrections, 14 runs: 2 to 3 s each on 4 vCPUs (AMD EPYC), summing to 37 s.", "Its runs, timed or not, include those on the perfect crystal, and the semilocal search for the defect's structures."]}}